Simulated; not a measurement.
{"property": "adsorption energy", "adsorbate": "C2H2", "adsorbate_name": "acetylene", "adsorbate_formula": "C2H2", "surface": "bare anatase TiO₂(101)", "series": ["Adsorption of the C2 hydrocarbons on bare anatase TiO₂(101), changing the order of the C–C bond", "Adsorption of C2H2 on bare oxides, changing the oxide"], "definition": "The energy of the slab with one adsorbate, less those of the relaxed clean slab and the free adsorbate, so that a negative one means binding. It has no zero-point, thermal or spin–orbit term.", "method": "Plane-wave PAW DFT, with a dipole correction and Gaussian smearing of 0.01 eV, extrapolated to none. r²SCAN+rVV10 relaxed the slabs at a cutoff of 570 eV with the Γ point. rev-vdW-DF2, RPBE-D3, HSE06-D3 and ωB97M-V are self-consistent single points on those structures, at 510 eV (570 for ωB97M-V). D3 is the dftd3 library's, with zero damping for RPBE and Becke–Johnson damping for HSE06. The free adsorbate is in a box, at Γ. The DFT code's cutoffs are the middle of a smooth edge, and its single points have its search for lower electronic states. The slab's runs have no spin, and that with the adsorbate was tested for a magnetic state.", "slab": "The slab was cut from the bulk crystal, with 4 corrugated layers, of which the lowest is held. Its back is bare and relaxed. Its cell has 96 O and 48 Ti, and one adsorbate on one side, which is 0.86 per nm².", "search": "The learned potential PET-MAD with D3 proposed poses from 80 starts and 48 further moves. DFT took a few steps in 10 trials, and went on to relax 4. The search was for the whole molecule, and didn't look for its reactions, whose products may lie much lower. Starts were put in contact, so a barrier may lie between the gas and a structure here.", "known_errors": "Against 25 measured energies of small molecules on bare MgO, TiO₂ and ZnO, r²SCAN+rVV10 passed our check. It missed them by 0.12 eV on average (20% of their mean), always binding too strongly, and changes between like cases by 0.08 eV (23%). The other methods' errors in the energies were 9% in rev-vdW-DF2, 17% in RPBE-D3, 24% in HSE06-D3 and 19% in ωB97M-V. In 76 adsorptions of molecules on silicon and, less often, its oxide and nitride, mostly weak ones, the mean differences from our values corrected to CCSD(T) were 8% (0.05 eV) for r²SCAN+rVV10, 10% for rev-vdW-DF2, 12% for ωB97M-V, 15% for RPBE-D3 and 17% for HSE06-D3. In 70 random cases, two searches that were at least as thorough as this one differed by over 0.05 eV in five (by up to 1.2 eV, or about 50%), and in a sixth only one of them found a minimum with the molecule whole. So a lower structure is missed in a few per cent or more. In 25 cases, 1.3 to 2 times the area moved the energy by 0.02 eV on average (1%), and 0.19 at most. In 27 cases on nine crystalline faces, a slab half as thick again moved it by 0.01 eV on average (1%) and 0.08 at most, but on rutile TiO₂(110) the thickness moved it by up to 0.3 eV (12%).", "adsorption_energy_eV": {"r²SCAN+rVV10": -0.59, "rev-vdW-DF2": -0.48, "RPBE-D3": -0.47, "HSE06-D3": -0.62, "ωB97M-V": -0.6}, "agreement": "The 5 functionals agree on the sign. They span 0.15 eV, or 25% of r²SCAN+rVV10's value.", "log10_of_the_desorption_rate_per_s": {"about": "Only an estimate, which takes the binding energy for the barrier. Its prefactor of 1e15 per second is assumed, and could be off by two or three powers of ten. Each 0.1 eV of error in the energy is about another, and r²SCAN+rVV10 mostly binds too strongly, so the true rate is probably higher, and may lie outside the range. A reaction may come first.", "150 °C": {"r²SCAN+rVV10": 8, "range_over_the_functionals": [8, 9]}, "300 °C": {"r²SCAN+rVV10": 10, "range_over_the_functionals": [10, 11]}}, "in_r²SCAN+rVV10": {"geometry": {"about": "A bond here is a distance within 0.4 Å of the sum of two covalent radii, or 0.3 Å with H, and a partial one within about 0.7 Å.", "binding": "Its C is near enough to the surface's Ti for a long or partial bond.", "bonds_to_the_surface": {"adsorbate C (which had bonds to 1 C and 1 H) to surface Ti (which had bonds to 5 O)": {"ang": [2.8], "bond_index_ICOBI": [0.09]}}, "height_of_its_lowest_C_over_the_outermost_O_ang": 1.65, "its_most_changed_bonds_free_and_adsorbed_ang": {"C–H": [[1.062, 1.07], [1.063, 1.064]], "C–C": [[1.198, 1.203]]}, "angles_free_and_adsorbed_deg": {"at its bonded C": [[180.0], [179.5]]}, "largest_move_in_the_slab_but_for_H_ang": {"Ti": 0.1}, "shortest_distance_to_its_periodic_images_ang": 7.53}, "parts_of_the_energy_eV": {"straining_the_slab": 0.08, "straining_the_adsorbate": 0.0, "joining_the_two_in_those_shapes": -0.67}, "rVV10's_term_within_the_whole_eV": -0.17, "bader_charges_e": {"warning": "Some basins in these runs were ill defined or lay off the nuclei, so these charges are less sure than usual.", "net_on_the_adsorbate's_atoms": 0.05, "at_its_closest_bonds_before_and_after": {"adsorbate C (which had bonds to 1 C and 1 H)": [-0.16, -0.22], "surface Ti (which had bonds to 5 O)": [2.29, 2.31]}}, "dipole_of_the_free_adsorbate_debye": 0.0, "shift_of_the_vacuum_level_on_adsorption_eV": -0.26, "vibrations": {"about": "Harmonic and unscaled. The slab is fixed. Modes against the surface are rough, and those under 100 cm⁻¹ aren't listed.", "free_per_cm": [3516, 3416, 2059, 767, 765, 632, 631], "adsorbed_per_cm": [3476, 3337, 2030, 849, 794, 697, 649, 223, 154, 114], "change_of_zero_point_energy_on_adsorption_eV": 0.04}, "other_relaxed_structures": [{"binding": "1 of its C is bonded to 1 Ti of the surface; 1 of its C is bonded to 1 O of the surface. Within the slab 1 Ti–O bond opened.", "closest_bonds": ["adsorbate C (which had bonds to 1 C and 1 H) to surface Ti (which had bonds to 5 O), 2.07 Å", "adsorbate C (which had bonds to 1 C and 1 H) to surface O (which had bonds to 2 Ti), 1.37 Å"], "energy_from_the_same_zero_eV": -0.44}, {"binding": "1 of its C is bonded to 2 Ti of the surface; 1 of its C is bonded to 1 O of the surface. Within the slab 2 Ti–O bonds opened and 1 Ti–O bond formed.", "closest_bonds": ["adsorbate C (which had bonds to 1 C and 1 H) to surface Ti (which had bonds to 6 O), 2.19 Å", "adsorbate C (which had bonds to 1 C and 1 H) to surface O (which had bonds to 2 Ti), 1.29 Å"], "energy_from_the_same_zero_eV": -0.34}], "structure": {"about": "In Å, from the slab's nearest atom, with z along the outward normal.", "cell_ang": [[11.325, 0.0, 0.0], [0.0, 10.247, 0.0], [0.0, 0.0, 34.0]], "adsorbate": ["C 1.71 2.04 1.67", "C 2.21 3.09 1.99", "H 1.26 1.11 1.38", "H 2.65 4.01 2.29"], "nearest_atoms_of_the_slab": ["O 0.00 0.00 0.00", "O 1.88 5.15 0.05", "Ti 1.87 3.51 -0.76", "O 1.87 1.57 -1.41", "O 3.75 0.00 0.00", "O -0.03 3.01 -0.66", "Ti -0.02 1.18 -1.44", "O 3.78 3.02 -0.68", "Ti 3.76 1.18 -1.41", "Ti -0.01 -1.61 -0.87", "O 1.87 -2.11 -0.64"]}}, "orbital_levels_from_the_vacuum_eV": {"about": "A thin slab's edges differ from a thick crystal's, and may be those of either face. An empty level within 1.2 eV of the vacuum is left out.", "r²SCAN+rVV10": {"clean_slab_over_the_whole_zone": {"highest_filled": -7.73, "lowest_empty": -4.96}, "free_adsorbate": {"highest_filled": -7.4}, "clean_slab_on_the_mesh": {"highest_filled": -7.85, "lowest_empty": -4.96}, "with_the_adsorbate_on_the_mesh": {"highest_filled": -7.59, "lowest_empty": -4.7, "shares_of_those_on_the_adsorbate": [0.0, 0.0]}}, "HSE06": {"clean_slab_over_the_whole_zone": {"highest_filled": -8.46, "lowest_empty": -4.55}, "free_adsorbate": {"highest_filled": -8.06}, "clean_slab_on_the_mesh": {"highest_filled": -8.58, "lowest_empty": -4.55}, "with_the_adsorbate_on_the_mesh": {"highest_filled": -8.31, "lowest_empty": -4.29, "shares_of_those_on_the_adsorbate": [0.01, 0.0]}}}, "runs_below": "They are those on the slab with its adsorbate, and any that ran out of memory. The references' had like inputs, and are left out with their warnings. The first steps were stopped after six on purpose, which the DFT code can call a failure.", "run_times": ["search for poses with the learned potential PET-MAD-S 1.6.0 and D3 (148 atoms): 1,428 s on 16 vCPUs (AMD EPYC).", "r²SCAN+rVV10 first steps from several poses in the DFT code, 3 runs (148 atoms): 238 to 1,571 s each on 8 vCPUs (AMD EPYC, Intel Xeon).", "r²SCAN+rVV10 relaxation, 4 runs (148 atoms): 118 to 396 s each on 8 vCPUs (AMD EPYC, Intel Xeon).", "r²SCAN+rVV10 forces at displaced structures, for vibrations, in the DFT code (148 atoms): 1,049 s on 8 vCPUs (AMD EPYC).", "r²SCAN+rVV10 single point, 3 runs (148 atoms): 495 to 1,451 s each on 8 vCPUs (AMD EPYC, Intel Xeon).", "rev-vdW-DF2 and RPBE single points (148 atoms): 50 s on 8 vCPUs (AMD EPYC).", "HSE06 single point (148 atoms): 525 s on 8 vCPUs (AMD EPYC).", "run in the DFT code that needed more memory: 2,868 s on 8 vCPUs (Intel Xeon).", "ωB97M-V single point (148 atoms): 1,815 s on 16 vCPUs (Intel Xeon)."]}